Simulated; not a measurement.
{"formula": "AuGa2", "space_group": "Fm-3m", "property": "relaxed structure and formation energy", "method": {"name": "r²SCAN", "program": "our DFT code", "known_error": "On alloys and other crystals with few anions or none in our tests, it missed measured formation enthalpies by 0.05 eV per atom and volumes by 1.5% on average."}, "notes": ["A learned potential took the relaxation's first steps, and DFT finished it. No distortion of lower symmetry was looked for, except any that an order of spins or orbitals brings, so the crystal may be unstable against one.", "The values with spin–orbit coupling rest on a further run, with no atom moved. All the others leave it out. In our tests on six compounds, our DFT code and VASP differed by 0.01 eV per atom on average in the coupling's effect on the formation energy.", "The hull is built from a list of measured and predicted phases of these elements, in the same method. Most of those were relaxed by a learned potential and then loosely by DFT, which in a few left the potential's cell as it was.", "In our tests the cohesive energies of 22 transition metals missed by 0.4 eV per atom on average, and a compound carries its elements' errors in proportion.", "The states at the Fermi level are averaged over about 0.1 eV.", "The formation energy is relative to fcc Au and α-Ga."], "structure": {"cell": {"a": 6.099}, "sites": [["Au", "4a", 0, 0, 0], ["Ga", "8c", 0.25, 0.25, 0.25]], "relaxed_in": "r²SCAN", "before_relaxation": {"source": "a measured one from the Crystallography Open Database", "space_group": "Fm-3m", "cell": {"a": 6.063}, "sites": [["Au", "4a", 0, 0, 0], ["Ga", "8c", 0.25, 0.25, 0.25]]}}, "values": {"formation_energy_eV_per_atom": -0.225, "energy_above_hull_meV_per_atom": 0, "cohesive_energy_eV_per_atom": 3.26, "band_gap_eV": 0.0, "states_at_fermi_level_per_eV_per_atom": 0.28, "unenhanced_sommerfeld_coefficient_mJ_per_K2_per_mol_of_atoms": 0.66, "density_g_per_cm3": 9.85, "volume_Å3_per_atom": 18.91, "magnetic_order": "none", "formation_energy_with_spin_orbit_eV_per_atom": -0.253, "band_gap_with_spin_orbit_eV": 0.0, "states_at_fermi_level_with_spin_orbit_per_eV_per_atom": 0.28, "dimensions_of_bonding": 3, "is_polar": false, "nearest_neighbours_Å": {"Au–Ga": 2.64}, "neighbours": {"Au": "8 Ga at 2.64 Å [cube]", "Ga": "4 Au at 2.64 Å and 6 Ga at 3.05 Å"}, "lowest_mixture_of_other_formulas": [{"formula": "AuGa", "space_group": "Pnma", "share_of_atoms": 0.667, "formation_energy_eV_per_atom": -0.219, "structure_is_from": "the Materials Project"}, {"formula": "Ga", "share_of_atoms": 0.333}], "energy_above_that_mixture_meV_per_atom": -79}, "measured": ["Measured at an unlisted temperature: a = 6.063 Å (Wyckoff, Crystal Structures, volume 1, 1963; COD 9009000). The relaxed volume is 1.8% larger.", "The measured Debye temperature is 192 K, from the heat capacity (quoted by Hsu et al., Office of Naval Research Technical Report No. 11, 1988).", "The measured melting point is 764 K, from an optimised phase diagram (assessed by Jendrzejczyk-Handzlik, Journal of Phase Equilibria and Diffusion, 2017).", "The measured resistivity is 12.9 μΩ cm, at 293 K (quoted by Hsu et al., Office of Naval Research Technical Report No. 11, 1988).", "Measured: Sommerfeld coefficient 0.9 mJ/(K²·mol of atoms) (CaF2 type, low-temperature calorimetry).", "Measured: band gap 0 eV (CaF2 type, a metal, no gap).", "Measured: volume 18.57 Å³/atom (diffraction)."], "notes_on_the_results": {"notes": ["Learned potentials relaxed some other structures of this formula and put them higher, and DFT didn't calculate them. The nearest are in space groups Pnma and P4/mmm, and are estimated to lie about 130 and 140 meV per atom higher.", "The relaxed crystal is itself among the listed phases, one from the Materials Project, and the Materials Project or the COD lists a sample in its space group.", "No lower state came from starting with parallel spins."]}, "run_times": {"relaxation_and_ground_state": ["Our DFT code, r²SCAN single point, 4 runs (3 atoms): from 1 s (8×8×8 k-mesh, light settings) to 3 s (8×8×8 k-mesh, spin-polarised, light settings) on 4 vCPUs (AMD EPYC), summing to 8 s.", "Our DFT code, r²SCAN relaxation, 2 runs (3 atoms, 4 steps): 8 s (9×9×9 k-mesh) and 11 s (16×16×16 k-mesh) on 4 vCPUs.", "Our DFT code, r²SCAN single point with band energies (3 atoms, 9×9×9 k-mesh, bands at 132 k-points): 2 s on 4 vCPUs (AMD EPYC).", "Our DFT code, r²SCAN single point with density of states (3 atoms, 13×13×13 k-mesh): 3 s on 4 vCPUs (AMD EPYC).", "Our DFT code, r²SCAN+SOC single point with density of states (3 atoms, 13×13×13 k-mesh): 38 s on 4 vCPUs (Intel Xeon).", "Together these used 4.7 vCPU-minutes."]}}